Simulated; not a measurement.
{"formula": "AgBiS2", "space_group": "I4_1/amd", "property": "relaxed structure and formation energy", "method": {"name": "r²SCAN", "program": "dft", "known_error": "On compounds other than oxides and halides in our tests, it missed measured formation enthalpies by 0.06 eV per atom and volumes by 1.6% on average. Its competing phases and elements may have used any of our builds. Put on one zero, their energies agreed within 0.13 meV per atom in nine of ten, but about one magnetic run in fifty ended in another state."}, "notes": ["A learned potential took the relaxation's first steps, and DFT finished it. No distortion of lower symmetry was looked for, except any that an order of spins or orbitals brings, so the crystal may be unstable against one.", "The hull is built from a list of measured and predicted phases of these elements, in the same method. Most of those were relaxed by a learned potential and then loosely by DFT, which in a few left the potential's cell as it was.", "In our tests the cohesive energies of 22 transition metals missed by 0.4 eV per atom on average, and a compound carries its elements' errors in proportion.", "Without spin–orbit coupling, which lowers free atoms of Tl, Pb, Bi and Po, the cohesive energy is too high.", "The formation energy is relative to fcc Ag, rhombohedral Bi and orthorhombic S₈.", "r²SCAN puts Cu's and Ag's filled d levels too high, so such a compound's gap is typically 0.6 to 1.1 eV too narrow, and can close.", "With spin–orbit coupling a gap in r²SCAN is usually too narrow, so it needn't be nearer the real one than the gap without."], "caution": "Some of these results are doubtful; see the notes after them.", "values": {"formation_energy_eV_per_atom": -0.279, "energy_above_hull_meV_per_atom": 41, "cohesive_energy_eV_per_atom": 3.04, "band_gap_eV": 0.4, "gap_is_direct": false, "least_direct_gap_eV": 0.42, "density_g_per_cm3": 7.04, "volume_Å3_per_atom": 22.48, "magnetic_order": "none", "formation_energy_with_spin_orbit_eV_per_atom": -0.203, "band_gap_with_spin_orbit_eV": 0.0, "states_at_fermi_level_with_spin_orbit_per_eV_per_atom": null, "dimensions_of_bonding": 3, "is_polar": false, "nearest_neighbours_Å": {"Ag–S": 2.79, "Bi–S": 2.79}, "neighbours": {"Ag": "6 S (4 at 2.79 and 2 at 2.93 Å) [AgS₆ octahedron]", "Bi": "6 S (4 at 2.79 and 2 at 2.83 Å) [BiS₆ octahedron]", "S": "3 Bi (2 at 2.79 and 1 at 2.83 Å) and 3 Ag (2 at 2.79 and 1 at 2.93 Å)"}, "shortest_distances_of_other_pairs_Å": {"Ag–Bi": 3.95}, "lowest_mixture_of_other_formulas": [{"formula": "AgBi3S5", "space_group": "C2/m", "share_of_atoms": 0.75, "formation_energy_eV_per_atom": -0.383, "structure_is_from": "the Materials Project"}, {"formula": "Ag2S", "space_group": "Cmcm", "share_of_atoms": 0.25, "formation_energy_eV_per_atom": -0.125, "structure_is_from": "the Materials Project"}], "energy_above_that_mixture_meV_per_atom": 40}, "measured": ["Measured on AgBiS2 (phase not stated): band gap 0.9 eV (reflectivity).", "Measured on AgBiS2 (alloy, Fm-3m): band gap 0.98 eV (295 K, UV-Vis-NIR absorption).", "Measured on AgBiS2 (phase not stated): density 7.02 g/cm³ (300 K, X-ray density).", "Measured on AgBiS2 (matildite, P-3m1): density 6.9 g/cm³ (specific gravity of mineral).", "Measured on AgBiS2 (matildite, P-3m1): density 6.9 g/cm³ (measured density).", "Measured on AgBiS2 (phase not stated): formation enthalpy -118.6 kJ/mol (298 K, EMF).", "Measured on AgBiS2 (phase not stated): optical gap 0.9 eV (reflectivity).", "Measured on AgBiS2 (P-3m1): volume 22.79 Å³/atom (diffraction)."], "structure": {"origin_choice": 2, "cell": {"a": 5.587, "c": 11.523}, "sites": [["Ag", "4a", 0, 0.75, 0.125], ["Bi", "4b", 0, 0.25, 0.375], ["S", "8e", 0, 0.25, 0.1296]], "relaxed_in": "r²SCAN", "before_relaxation": {"source": "a calculated one from the Alexandria database", "space_group": "I4_1/amd", "origin_choice": 2, "cell": {"a": 5.602, "c": 11.654}, "sites": [["Ag", "4a", 0, 0.75, 0.125], ["Bi", "4b", 0, 0.25, 0.375], ["S", "8e", 0, 0.25, 0.1307]]}}, "notes_on_the_results": {"notes": ["The values with spin–orbit coupling rest on a further run, with no atom moved. All the others leave it out. In our tests on four compounds of Pb, formation energies lay 0.12 eV per atom below measured enthalpies on average without the coupling, and 0.03 below with it. Its states at the Fermi level have no value with spin–orbit coupling, since the mesh of k-points doesn't resolve so few.", "With a gap as narrow as this crystal's, r²SCAN can put the wrong valley lowest, as it does in Ge.", "Through its 6 S, Ag shares edges with 4 Ag and 8 Bi, and corners with 4 Ag (Ag–S–Ag 178°) and 2 Bi. Through its 6 S, Bi shares edges with 8 Ag and 4 Bi, and corners with 2 Ag and 4 Bi (Bi–S–Bi 178°).", "The crystal lies 41 meV per atom above another structure of this formula, one from our own calculations in space group P3_121. That structure has a formation energy of −0.320 eV per atom and 23.4 Å³ per atom, and is listed with 12 atoms in its primitive cell. On its own mesh of k-points, that structure's gap is 1.2 eV in r²SCAN.", "Another structure of this formula, one from the Materials Project in space group R-3m, lies 32 meV per atom below the crystal.", "No moments survive from a start with parallel spins.", "The band gap is indirect, from a point near k = (0.54, 0.46, 0.24) to a point near k = (0.54, 0.39, 0.02). At their nearest, the two edges' k-points lie 0.14 Å⁻¹ apart. The least direct gap lies at a point near k = (0.53, 0.47, 0.3). Here k is in the reciprocal axes of the conventional cell.", "With spin–orbit coupling any gap is at most 0.03 eV."]}, "run_times": {"relaxation_and_ground_state": ["The learned potential PET-MAD, first guess at the structure, which DFT may not use (8 atoms): 15 s on 4 vCPUs (AMD EPYC).", "r²SCAN single point, 4 runs (8 atoms): from 5 s (75 k-points) to 10 s (256 k-points) on 4 vCPUs, summing to 32 s.", "r²SCAN relaxation (8 atoms, 147 k-points, 2 steps): 15 s on 4 vCPUs (Intel Xeon).", "r²SCAN single point with band energies, 6 runs (8 atoms, 147 k-points): from 7 s (bands at 15 k-points) to 19 s (bands at 26 k-points) on 4 vCPUs, summing to 73 s.", "r²SCAN+SOC single point with band energies (8 atoms, 75 k-points, bands at 13 k-points): 13 s on 4 vCPUs (Intel Xeon).", "r²SCAN+SOC single point with band energies (8 atoms, 75 k-points, with a search for the band edges over many further k-points): 17 s on 16 vCPUs (AMD EPYC).", "r²SCAN+SOC single point with density of states (8 atoms, 147 k-points, 1,176-point k-mesh for the density of states): 45 s on 16 vCPUs (AMD EPYC).", "Together these used 26 vCPU-minutes."]}}